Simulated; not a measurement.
{"formula": "Cr2GaC", "space_group": "P6_3/mmc", "property": "core-level shift in X-ray photoemission", "of": {"line": "Cr 2p", "reference": "chromium, in space group 229"}, "method": {"name": "r²SCAN without spin–orbit coupling, with a core electron lifted to the Fermi level on one atom in a supercell of 72 atoms, and the valence electrons relaxed (ΔSCF). Our own script subtracts the reference crystal's result", "program": "VASP 6.6.1", "known_error": "Our only tests on magnets were ten lines of Fe, Co, Ni, NiO, Co₃Sn₂S₂, CuBi₂O₄ and VN (to which r²SCAN gives moments), of which divalent Cu's lay 1.5 eV below the measured one, and the others from 0.7 below to 0.4 above, while in ionic oxides without moments most lines were about 1 eV too high."}, "notes": ["A positive shift is a higher binding energy than the reference's. The initial-state part is from the level's depth in the ground state, and the screening part is positive where the hole is screened less well than in the reference. Satellites, vibrations and surfaces are left out.", "The level's depth is from the crystal's own cell, and the screening part from two runs of the supercell with the same settings, with the hole and without. There the hole's atom is a species of its own, and the others may have softer PAW files.", "The reference was calculated at its measured structure.", "The remaining notes are on the crystal's structure and ground state.", "r²SCAN can give a metal moments that are too large, or that the real one lacks, and can choose the wrong order."], "values": {"binding_energy_from_the_fermi_level_eV": 573.77, "binding_energy_shift_eV": -0.49, "initial_state_part_eV": -0.52, "screening_part_eV": 0.03, "counted_from": "the Fermi level", "reference_counted_from": "the Fermi level"}, "structure": {"cell": {"a": 2.963, "c": 12.474}, "sites": [["Cr", "4f", "1/3", "2/3", 0.5834], ["Ga", "2c", "1/3", "2/3", 0.25], ["C", "2a", 0, 0, 0]], "relaxed_in": "r²SCAN", "starting_structure": "a calculated one from the Materials Project"}, "ground_state": {"method": "r²SCAN", "program": "our DFT code", "energy_above_hull_meV_per_atom": 0, "magnetic_order": "antiferromagnetic"}, "notes_on_the_results": {"notes": ["The spins were started in the crystal's antiferromagnetic order. The reference, chromium, is calculated with no moments allowed, so any shift includes what the moments themselves do. The calculated moment on Cr, if it is real, would split the line into a multiplet. That is left out, since the level is averaged over both spins, so a spectrum's tallest peak may lie elsewhere. The hole changes its atom's valence moment from 1.8 to 2.7 μB. A real line then has satellites, and this is the energy of its best screened part."]}, "run_times": {"this_property": ["VASP, r²SCAN ground state with its core levels, 2 runs: 15 s (1 atom, 26×26×26 k-mesh) and 2.4 min (8 atoms, 1,156 k-points, spin-polarised) on 16 vCPUs.", "VASP, r²SCAN ΔSCF core-level binding energy from a ground state and a core-hole run, 2 runs: 8.5 min (32 atoms, 4×4×4 k-mesh) and 39 min (72 atoms, 48 k-points, spin-polarised) on 16 vCPUs (AMD EPYC).", "Together these used 13 vCPU-hours.", "Its runs, timed or not, include those on its reference."]}}